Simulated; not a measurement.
{"formula": "SrCuAuGe2", "space_group": "I-4m2", "property": "relaxed structure and formation energy", "method": {"name": "r²SCAN", "program": "dft", "known_error": "On alloys and other crystals with few anions or none in our tests, it missed measured formation enthalpies by 0.05 eV per atom and volumes by 1.5% on average. Its competing phases and elements may have used any of our builds. Put on one zero, their energies agreed within 0.13 meV per atom in nine of ten, but about one magnetic run in fifty ended in another state."}, "notes": ["A learned potential took the relaxation's first steps, and DFT finished it. No distortion of lower symmetry was looked for, except any that an order of spins or orbitals brings, so the crystal may be unstable against one.", "The values with spin–orbit coupling rest on a further run, with no atom moved. All the others leave it out.", "The hull is built from a list of measured and predicted phases of these elements, in the same method. Most of those were relaxed by a learned potential and then loosely by DFT, which in a few left the potential's cell as it was.", "In our tests the cohesive energies of 22 transition metals missed by 0.4 eV per atom on average, and a compound carries its elements' errors in proportion.", "The states at the Fermi level are averaged over about 0.1 eV.", "The formation energy is relative to fcc Sr (ferromagnetic in r²SCAN, unlike the real metal; the moments lower that metal by about 8 meV per Sr atom), fcc Cu, fcc Au and diamond Ge.", "Our list of phases has no other structure of this formula, so none was compared."], "structure": {"cell": {"a": 4.377, "c": 10.424}, "sites": [["Sr", "2a", 0, 0, 0], ["Cu", "2c", 0, 0.5, 0.25], ["Au", "2d", 0, 0.5, 0.75], ["Ge", "4e", 0, 0, 0.3786]], "relaxed_in": "r²SCAN", "before_relaxation": {"source": "a calculated one from the Alexandria database", "space_group": "I-4m2", "cell": {"a": 4.438, "c": 10.485}, "sites": [["Sr", "2a", 0, 0, 0], ["Cu", "2c", 0, 0.5, 0.25], ["Au", "2d", 0, 0.5, 0.75], ["Ge", "4e", 0, 0, 0.3784]]}}, "values": {"formation_energy_eV_per_atom": -0.451, "energy_above_hull_meV_per_atom": 17, "cohesive_energy_eV_per_atom": 3.82, "band_gap_eV": 0.0, "states_at_fermi_level_per_eV_per_atom": 0.29, "unenhanced_sommerfeld_coefficient_mJ_per_K2_per_mol_of_atoms": 0.69, "density_g_per_cm3": 8.2, "volume_Å3_per_atom": 19.98, "magnetic_order": "none", "formation_energy_with_spin_orbit_eV_per_atom": -0.459, "band_gap_with_spin_orbit_eV": 0.0, "states_at_fermi_level_with_spin_orbit_per_eV_per_atom": 0.3, "dimensions_of_bonding": 3, "is_polar": false, "nearest_neighbours_Å": {"Ge–Ge": 2.53, "Au–Ge": 2.57, "Cu–Ge": 2.57, "Sr–Ge": 3.34}, "neighbours": {"Sr": "8 Ge at 3.34 Å, 4 Cu at 3.40 Å and 4 Au at 3.40 Å [2 more Ge at 3.95 Å]", "Cu": "4 Ge at 2.57 Å, 4 Au at 3.10 Å and 4 Sr at 3.40 Å", "Au": "4 Ge at 2.57 Å, 4 Cu at 3.10 Å and 4 Sr at 3.40 Å", "Ge": "1 Ge at 2.53 Å, 2 Cu at 2.57 Å, 2 Au at 2.57 Å and 4 Sr at 3.34 Å [1 more Sr at 3.95 Å]"}, "lowest_mixture_of_other_formulas": [{"formula": "SrAu2Ge2", "space_group": "I4/mmm", "share_of_atoms": 0.37, "formation_energy_eV_per_atom": -0.514, "structure_is_from": "the Materials Project"}, {"formula": "Sr2AuGe3", "space_group": "Fmmm", "share_of_atoms": 0.311, "formation_energy_eV_per_atom": -0.722, "structure_is_from": "OQMD"}, {"formula": "SrCu9Ge4", "space_group": "I4/mcm", "share_of_atoms": 0.311, "formation_energy_eV_per_atom": -0.168, "structure_is_from": "the Materials Project"}, {"formula": "Ge", "share_of_atoms": 0.007}], "energy_above_that_mixture_meV_per_atom": 17}, "notes_on_the_results": {"notes": ["No lower state came from starting with parallel spins."]}, "run_times": {"relaxation_and_ground_state": ["The learned potential PET-MAD, first guess at the structure, which DFT may not use (5 atoms): 13 s on 4 vCPUs (AMD EPYC).", "r²SCAN single point, 5 runs (5 atoms): from 7 s (128 k-points, spin-polarised) to 14 s (864 k-points) on 4 vCPUs (AMD EPYC), summing to 54 s.", "r²SCAN relaxation, 2 runs (5 atoms): 16 s (400 k-points, 5 steps) and 21 s (864 k-points, 4 steps) on 4 vCPUs (AMD EPYC).", "r²SCAN single point with band energies (5 atoms, 512 k-points, bands at 199 k-points): 23 s on 4 vCPUs (AMD EPYC).", "r²SCAN single point with density of states (5 atoms, 243 k-points, 1,944-point k-mesh for the density of states): 19 s on 4 vCPUs (AMD EPYC).", "r²SCAN+SOC single point with density of states (5 atoms, 243 k-points, 1,944-point k-mesh for the density of states): 18 s on 16 vCPUs (AMD EPYC).", "Together these used 15 vCPU-minutes."]}}